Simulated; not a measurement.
{"formula": "BaRhPdGe2", "space_group": "I-4m2", "property": "relaxed structure and formation energy", "method": {"name": "r²SCAN", "program": "dft", "known_error": "On alloys and other crystals with few anions or none in our tests, it missed measured formation enthalpies by 0.05 eV per atom and volumes by 1.5% on average. Its competing phases and elements may have used any of our builds. Put on one zero, their energies agreed within 0.13 meV per atom in nine of ten, but about one magnetic run in fifty ended in another state."}, "notes": ["The hull is built from a list of measured and predicted phases of these elements, in the same method. Most of those were relaxed by a learned potential and then loosely by DFT, which in a few left the potential's cell as it was.", "In our tests the cohesive energies of 22 transition metals missed by 0.4 eV per atom on average, and a compound carries its elements' errors in proportion.", "The states at the Fermi level are averaged over about 0.1 eV.", "Our list of phases has no other structure of this formula, so none was compared."], "values": {"formation_energy_eV_per_atom": -0.717, "energy_above_hull_meV_per_atom": 54, "cohesive_energy_eV_per_atom": 4.58, "band_gap_eV": 0.0, "states_at_fermi_level_per_eV_per_atom": 0.69, "unenhanced_sommerfeld_coefficient_mJ_per_K2_per_mol_of_atoms": 1.63, "density_g_per_cm3": 7.42, "volume_Å3_per_atom": 22.01, "magnetic_order": "none", "dimensions_of_bonding": 3, "is_polar": false, "nearest_neighbours_Å": {"Pd–Ge": 2.46, "Rh–Ge": 2.46, "Ba–Ge": 3.48}, "neighbours": {"Ba": "8 Ge at 3.48 Å, 4 Rh at 3.79 Å, 4 Pd at 3.79 Å and 4 Ba at 4.17 Å", "Rh": "4 Ge at 2.46 Å, 4 Pd at 2.95 Å and 4 Ba at 3.79 Å", "Pd": "4 Ge at 2.46 Å, 4 Rh at 2.95 Å and 4 Ba at 3.79 Å", "Ge": "2 Rh at 2.46 Å, 2 Pd at 2.46 Å and 4 Ba at 3.48 Å"}, "shortest_distances_of_other_pairs_Å": {"Ge–Ge": 3.71}, "lowest_mixture_of_other_formulas": [{"formula": "BaPd2Ge2", "space_group": "Cmcm", "share_of_atoms": 0.5, "formation_energy_eV_per_atom": -0.717, "structure_is_from": "Alexandria"}, {"formula": "BaRh2Ge2", "space_group": "I4/mmm", "share_of_atoms": 0.5, "formation_energy_eV_per_atom": -0.824, "structure_is_from": "the Materials Project"}], "energy_above_that_mixture_meV_per_atom": 54}, "structure": {"cell": {"a": 4.171, "c": 12.652}, "sites": [["Ba", "2a", 0, 0, 0], ["Rh", "2c", 0, 0.5, 0.25], ["Pd", "2d", 0, 0.5, 0.75], ["Ge", "4e", 0, 0, 0.3533]], "relaxed_in": "r²SCAN", "before_relaxation": {"source": "a calculated one from the Alexandria database", "space_group": "I-4m2", "cell": {"a": 4.323, "c": 11.865}, "sites": [["Ba", "2a", 0, 0, 0], ["Rh", "2c", 0, 0.5, 0.25], ["Pd", "2d", 0, 0.5, 0.75], ["Ge", "4e", 0, 0, 0.3553]]}}, "notes_on_the_results": {"notes": ["DFT reaches this structure both by itself and after a learned potential has taken the relaxation's first steps. No distortion of lower symmetry was looked for, except any that an order of spins or orbitals brings, so the crystal may be unstable against one.", "The formation energy is relative to bcc Ba, fcc Rh, fcc Pd (ferromagnetic in r²SCAN, unlike the real metal; the moments lower that metal by about 10 meV per Pd atom) and diamond Ge.", "No lower state came from starting with parallel or opposed spins."]}, "run_times": {"relaxation_and_ground_state": ["The learned potential PET-MAD, first guess at the structure, which DFT may not use (5 atoms): 13 s on 4 vCPUs (AMD EPYC).", "r²SCAN single point, 9 runs: from 12 s (5 atoms, 288 k-points, light settings) to 85 s (10 atoms, 144 k-points, spin-polarised, light settings) on 4 vCPUs (Intel Xeon), summing to 5.4 min.", "r²SCAN single point (10 atoms, 144 k-points, spin-polarised, light settings): 27 s on 16 vCPUs (Intel Xeon).", "r²SCAN relaxation, 3 runs (5 atoms): from 21 s (147 k-points, 5 steps) to 37 s (400 k-points, 7 steps) on 4 vCPUs (Intel Xeon), summing to 82 s.", "r²SCAN single point with band energies (5 atoms, 400 k-points, bands at 184 k-points): 37 s on 4 vCPUs (Intel Xeon).", "Together these used 38 vCPU-minutes."]}}